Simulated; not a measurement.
{"formula": "RbNaPuO3", "space_group": "P2_1/m", "property": "band gap", "method": {"name": "HSE06, without phonons or spin–orbit coupling", "program": "dft", "known_error": "We have no test on such magnets, and in our tests on four magnetic dioxides of actinides HSE06 missed the measured gap by 0.3 eV on average."}, "notes": ["Whether the gap is direct is judged in the zone of the magnetic cell, which is twice as large as the crystal's primitive cell and folds its bands.", "Spin–orbit coupling, which is left out, splits a partly filled f shell, and may change this gap markedly.", "The remaining notes are on the crystal's structure and ground state.", "A partly filled 5f shell has several states in r²SCAN, and a calculation can end in one that is up to 0.1 eV per atom above the lowest, with another gap and another ranking of the magnetic orders.", "r²SCAN puts the filled 5f levels of plutonium too high and the empty ones too low, so the real gap may be much wider than r²SCAN's, as it was by 1.5 to 2 eV in our tests of three dioxides.", "r²SCAN can choose the wrong magnetic order, or give one to a crystal that really has none."], "caution": "The crystal's structure or ground state is in some doubt; see the notes after the results.", "values": {"band_gap_eV": 3.18, "gap_type": "indirect", "least_direct_gap_eV": 3.24, "band_gap_with_spin_orbit_eV": null}, "structure": {"cell": {"a": 7.059, "b": 3.517, "c": 8.54, "beta": 93.57}, "sites": [["Rb", "2e", 0.0605, 0.25, 0.3146], ["Na", "2e", 0.6906, 0.25, 0.02], ["Pu", "2e", 0.4415, 0.25, 0.6751], ["O", "2e", 0.2108, 0.25, 0.81], ["O", "2e", 0.4264, 0.25, 0.1876], ["O", "2e", 0.6665, 0.25, 0.4872]], "relaxed_in": "r²SCAN", "starting_structure": "a calculated one from the Alexandria database"}, "ground_state": {"method": "r²SCAN", "program": "dft", "energy_above_hull_meV_per_atom": 41, "band_gap_eV": 1.27, "band_gap_with_spin_orbit_eV": 1.1, "magnetic_order": "antiferromagnetic"}, "notes_on_the_results": {"notes": ["HSE06 with spin–orbit coupling isn't set up here for magnets. The change that the coupling makes in r²SCAN would leave a gap of 3.00 eV, but what it does to this partly filled shell there needn't hold in HSE06.", "The remaining notes are on the crystal's structure and ground state.", "The ground state's moments on plutonium are the spins alone, without the orbital moments that spin–orbit coupling brings. The real moments on plutonium, and their order, may be quite different, or they may vanish."]}, "run_times": {"this_property": ["HSE06 single point with band energies, 2 runs (24 atoms, 3×3×3 k-mesh, bands at 7 k-points, spin-polarised): 13 to 15 min each on 32 vCPUs (Intel Xeon).", "PBEsol+U single point, 2 runs (24 atoms, 8 k-points, spin-polarised): 38 to 40 s each on 4 vCPUs (Intel Xeon).", "PBEsol+U search for the lowest filling of the orbitals (24 atoms, 8 k-points, spin-polarised, light settings): 4.2 min on 4 vCPUs (Intel Xeon).", "Together these used 15 vCPU-hours."]}}